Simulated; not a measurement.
{"formula": "Hf2ON2", "space_group": "P1", "property": "point defect", "of": {"defect": "interstitial H"}, "method": {"name": "HSE06 supercell at one k-point, with the atoms held where r²SCAN left them after a search in PBEsol, and corrected for its size", "program": "VASP 6.6.1, with our DFT code for the band gap and the permittivities, and pydefect 0.10.1 for the correction", "known_error": "Hydrogen's levels were 0.09 eV from measured ones on average in eight semiconductors, though in wide gaps it came out deep where a shallow state is also seen."}, "notes": ["Charges from +1 to −1 were calculated, in a supercell of 80 atoms whose images lie 10.0 Å apart. There, at one mean-value k-point, away from Γ, VASP relaxed twelve defect structures with PBEsol, and then, with r²SCAN, the best at each charge that the defect held. A relaxation stops, often at its first step in the second functional, once it is predicted to gain under 4 meV more in the first or 8 meV in the second, and that gain is counted. One that runs out of steps may have up to 50 meV left. The size correction (after Kumagai and Oba) uses a static permittivity of 23 to 25 by axis.", "Only its likeliest places were calculated, so a lower one may have been missed. Only the nearest neighbours are listed, so longer bonds may be left out.", "The remaining notes are on the crystal's structure and ground state.", "The gap in r²SCAN is typically 20 to 30% too narrow, by our tests."], "caution": "Some of these results are doubtful; see the notes after them.", "structure": {"cell": {"a": 8.689, "b": 8.705, "c": 8.704, "alpha": 109.6, "beta": 109.45, "gamma": 109.24}, "sites": [["Hf", "1a", 0, 0, 0], ["Hf", "1a", 0.0036, 0.509, 0.5024], ["Hf", "1a", 0.0485, 0.2622, 0.7332], ["Hf", "1a", 0.2193, 0.4714, 0.1884], ["Hf", "1a", 0.2426, 0.21, 0.4716], ["Hf", "1a", 0.2614, 0.7278, 0.9696], ["Hf", "1a", 0.2842, 0.9717, 0.7633], ["Hf", "1a", 0.4716, 0.1842, 0.2251], ["Hf", "1a", 0.4976, 0.427, 0.9391], ["Hf", "1a", 0.5028, 0.9376, 0.4332], ["Hf", "1a", 0.5329, 0.755, 0.7152], ["Hf", "1a", 0.7135, 0.4679, 0.6879], ["Hf", "1a", 0.7543, 0.712, 0.4826], ["Hf", "1a", 0.7638, 0.2411, 0.983], ["Hf", "1a", 0.7929, 0.9817, 0.2628], ["Hf", "1a", 0.966, 0.6921, 0.2267], ["O", "1a", 0.2181, 0.737, 0.2147], ["O", "1a", 0.2675, 0.2728, 0.2509], ["O", "1a", 0.4764, 0.4942, 0.7071], ["O", "1a", 0.5198, 0.995, 0.7045], ["O", "1a", 0.7063, 0.6915, 0.2039], ["O", "1a", 0.7351, 0.9845, 0.0087], ["O", "1a", 0.7841, 0.9939, 0.5165], ["O", "1a", 0.9798, 0.4867, 0.7519], ["N", "1a", 0.0088, 0.2545, 0.4631], ["N", "1a", 0.023, 0.7732, 0.5079], ["N", "1a", 0.0232, 0.9498, 0.2317], ["N", "1a", 0.2067, 0.9504, 0.9643], ["N", "1a", 0.2442, 0.1803, 0.7019], ["N", "1a", 0.2885, 0.71, 0.7361], ["N", "1a", 0.2988, 0.4987, 0.9874], ["N", "1a", 0.4777, 0.6789, 0.4401], ["N", "1a", 0.4879, 0.1847, 0.4888], ["N", "1a", 0.5248, 0.9567, 0.2013], ["N", "1a", 0.5279, 0.2348, 0.0209], ["N", "1a", 0.7202, 0.4496, 0.4306], ["N", "1a", 0.7634, 0.4649, 0.9413], ["N", "1a", 0.7921, 0.7531, 0.7483], ["N", "1a", 0.9758, 0.2032, 0.9232], ["N", "1a", 0.9959, 0.4529, 0.2464]], "relaxed_in": "r²SCAN", "starting_structure": "a calculated one from the Materials Project"}, "values": {"host_band_gap_eV": 3.17, "stable_charges": [1, -1], "transition_levels": [{"charges": "+1/-1", "above_valence_band_eV": 2.22, "below_conduction_band_eV": 0.94}]}, "ground_state": {"method": "r²SCAN", "program": "our DFT code", "energy_above_hull_meV_per_atom": 0, "magnetic_order": "none"}, "notes_on_the_results": {"notes": ["VASP then ran HSE06 on two of the defect's structures and on the perfect cell, with the atoms held. Those are the states that were stable in r²SCAN or might become so, and the hybrid hasn't tested any other charge. The valence-band top is the perfect cell's highest level, moved by r²SCAN's step from its k-point to the true top, and the gap of 3.2 eV is HSE06's by our DFT code. These values leave out spin–orbit coupling, which hardly changes the ground state's gap.", "As the Fermi level rises through the gap, the defect's charge goes from +1 to −1. (+1/−1) lies 2.22 eV above the valence-band top and 0.94 eV below the conduction-band bottom. It takes more than one electron at once (negative U), and there the charge 0 lies 0.93 eV higher by a hydrogen-like estimate.", "Counting from the valence-band top, the study from r²SCAN's energies, in the same gap, has (+1/−1) at 2.11 eV.", "At a charge of +1, it has 1 N at 1.04 Å. At a charge of −1, it has 4 Hf at 2.15 to 2.31 Å, 3 O at 2.36 to 2.46 Å and 3 N at 2.36 to 2.51 Å.", "HSE06 often makes so wide a gap too narrow, by a few tenths of an eV or, in the widest, by over 2 eV, so levels may lie further from one edge or both than is given, and one just inside the true gap may be missed.", "Another form of this crystal is 2 meV per atom lower, so this one may be unstable to a distortion that this supercell can't hold."]}, "run_times": {"this_property": ["Our DFT code, r²SCAN single point (40 atoms, 3×3×3 k-mesh): 23 s on 16 vCPUs (AMD EPYC).", "Our DFT code, HSE06 single point with band energies (40 atoms, 3×3×3 k-mesh, bands at 1 k-point): 13 min on 32 vCPUs (Intel Xeon).", "Our DFT code, r²SCAN single point with band energies (40 atoms, 48 k-points, bands at 4 k-points): 51 s on 16 vCPUs (AMD EPYC).", "Our DFT code, r²SCAN DFPT Γ-point phonons, permittivity and Born charges with their ground state (40 atoms, 3×3×3 k-mesh, further k-points of its own for the field's response): 11 min on 16 vCPUs (AMD EPYC).", "pydefect, finite-size charge corrections, 14 runs: 2 to 3 s each on 4 vCPUs, summing to 36 s.", "Its runs, timed or not, include those on the perfect crystal, and the semilocal search for the defect's structures."]}}